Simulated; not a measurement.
{"formula": "Hf2CoIr", "space_group": "P4/mmm", "property": "magnetocrystalline anisotropy and orbital moments", "method": {"name": "r²SCAN with spin–orbit coupling, in the projected form, by second variation, summed by tetrahedra", "program": "dft", "known_error": "On 20 ferromagnetic metals in our tests, given their measured structures and orders, it had the measured easy direction for 16 and the anisotropy constant within a factor of two for 10, but another order can reverse its sign. r²SCAN has no unique form for spins that can tilt. On 60 random magnets with small cells, in the DFT code but with smearing, older PAW data and coarser k-meshes, the spin–orbit part in its multicollinear form, which we trust less, differed from the projected form's by a median of 21%, and had the other sign for 6. In the projected form, second variation came within 10% of self-consistent runs for 56 of the 58 of those that had both."}, "notes": ["With so heavy an element, second variation can be a third off a self-consistent result.", "The anisotropy is for 0 K, and includes the dipolar energy. We haven't tested the orbital moments against measurements.", "The remaining notes are on the crystal's structure and ground state.", "r²SCAN puts the magnetic metals Cr, Fe and Co too low in energy beside many of their compounds, so one that has been made can seem unstable, most of all where that element is among its competing phases.", "r²SCAN can give a metal moments that are too large, or that the real one lacks, and can choose the wrong order."], "caution": "The crystal's structure or ground state is in some doubt; see the notes after the results.", "structure": {"cell": {"a": 3.197, "c": 6.536}, "sites": [["Hf", "2g", 0, 0, 0.2417], ["Co", "1c", 0.5, 0.5, 0], ["Ir", "1d", 0.5, 0.5, 0.5]], "relaxed_in": "r²SCAN", "starting_structure": "a calculated one from the Alexandria database"}, "values": {"anisotropy_constant_MJ_per_m3": 0.53, "anisotropy_energy_meV_per_magnetic_atom": 0.22, "easy_axis": "c", "direction_is_clear_of_the_k_point_error": true, "orbital_moments_μB": {"spins along c": {"Hf": -0.002, "Co": 0.076, "Ir": 0.013}, "spins along a": {"Hf": 0.0, "Co": 0.079, "Ir": 0.007}}}, "ground_state": {"method": "r²SCAN", "program": "dft", "energy_above_hull_meV_per_atom": 29, "magnetic_order": "ferrimagnetic"}, "notes_on_the_results": {"notes": ["In the calculated order, spins are parallel out to 6.39 Å, and opposed in all of the Co–Co pairs at 6.54 Å and in none at 7.15 Å. The real crystal's pattern can be another.", "Spin–orbit coupling is added to the collinear state by second variation. In r²SCAN the spin moments within atomic spheres are Hf ±0.06, Co ±1.61, Ir 0.06 μB.", "The easy axis is c. Spins at right angles to it, along a, cost 0.221 meV per magnetic atom more, so K = 0.53 MJ/m³, to within about 0.06 from the k-points and how they are summed.", "In meV per magnetic atom, the energy along a less that along c is made of +0.246 from spin–orbit coupling in second variation with smearing, −0.003 from removing the smearing and −0.022 from the dipolar fields between the atoms (without a sample's shape). Half the change in each element's spin–orbit energy is Hf +0.189, Co −0.049, Ir +0.091. That splits what two elements cause together equally between them, and would add up to the first part if second order were exact.", "Orbital moments are means over a site's atoms, projected on orthogonalised (Löwdin) atomic orbitals, in second variation, and positive where parallel to the atom's spin.", "The dipolar part is summed over the spin density of the run without spin–orbit coupling. It leaves out each atom's field on itself, taking an atom to be all the points that lie nearest to it.", "In its projected form, r²SCAN sees the spin density only along the direction that is being tested, so a tilt of the spins away from that direction has no exchange field.", "The moments in this calculation differ from the ground state's by up to 0.12 μB, so it may be in another electronic state, with another anisotropy.", "The finest k-mesh has 2,304 points. The directions' energies are summed on it by tetrahedra, which have no smearing but converge more slowly with the k-mesh. The density, the spin and orbital moments and the elements' shares have a Gaussian smearing of 0.1 eV. The PAW data and the cutoff, of 627 eV, are the defaults of the DFT code.", "The remaining notes are on the crystal's structure and ground state.", "The crystal lies 29 meV per atom above another structure of this formula, one from the Materials Project in space group Fm-3m.", "Against the structure on which the magnetic orders were first compared, the lowest one's relaxation strains the crystal by up to 1.9%."]}, "run_times": {"this_property": ["r²SCAN single point (8 atoms, 288 k-points, spin-polarised): 54 s on 4 vCPUs (Intel Xeon).", "NumPy and SciPy, dipolar sum over the spin density: 5 s on 4 vCPUs (Intel Xeon).", "r²SCAN single point with force-theorem magnetic anisotropy, continued from the converged state (8 atoms, 288 k-points, 2,304-point k-mesh for the non-self-consistent bands, spin-polarised): 4.5 min on 4 vCPUs (Intel Xeon).", "Together these used 22 vCPU-minutes."]}}